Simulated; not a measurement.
{"formula": "BaZn2Ga", "space_group": "Amm2", "property": "orbital make-up of the electronic states", "method": {"name": "r²SCAN, with Löwdin's projections of the states", "program": "our DFT code", "known_error": "In our tests on 61 crystals, our DFT code and VASP agreed within 0.05 eV on a centre and 1 point on a share nine times in ten, but another choice of orbitals often changes a share by 10 to 60% of itself, and typically moves a centre by 0.1 eV, or by 0.3 for an early metal's d and 0.7 for a metal's p."}, "notes": ["Our DFT code projects the states on free atoms' orbitals, made orthogonal by Löwdin's method, and our own script averages over energy, so counts and shares are approximate.", "A shell's centre is the mean energy of the middle 80% of its filled states, over all its element's atoms, and its marks are the means around their 10% and 90% points. Its count includes its share of the bonds, so a formally empty shell has one too.", "In our tests against measurement (in arXiv:1505.05245 and arXiv:2007.11150), r²SCAN put the d states of Zn and Cd 1.6 to 3.2 eV too high.", "Energies are from the Fermi level, and states are counted down to −17 eV. A shell may have gaps between its marks, so its centre is a mean and needn't be a level. Weight in a distant band can pull a mark far out, and the centre too.", "Densities of states are of both spins, and are converged to about 5%, except beside narrow peaks and in dips. Those at the Fermi level are averaged over about 0.1 eV, so beside a steep edge they take in its tail.", "The rest of the states lies in shells that aren't named, such as most elements' outer s, or in no orbital, as between the atoms. Most metals' empty p shells aren't projected on, so their neighbours' counts and shares take in part of that weight.", "The empty d shell of Ba is projected on for the shares, and not for the counts.", "The d shell of Ba is wide enough to take in part of the neighbours' states, so its weight at the Fermi level can be too high.", "These states are calculated without spin–orbit coupling, which would split Ba 5p."], "values": {"filled_shells": {"Ba 5p": {"electrons_per_atom": 6.0, "centre_eV": -14.0, "lower_mark_eV": -14.5, "upper_mark_eV": -13.7}, "Zn 3d": {"electrons_per_atom": 10.0, "centre_eV": -7.44, "lower_mark_eV": -8.0, "upper_mark_eV": -7.0}, "Ga 4s": {"electrons_per_atom": 1.5, "centre_eV": -6.06, "lower_mark_eV": -8.9, "upper_mark_eV": -2.2}, "Ga 4p": {"electrons_per_atom": 3.2, "centre_eV": -2.46, "lower_mark_eV": -7.2, "upper_mark_eV": -0.5}}, "states_at_the_fermi_level_per_eV_per_atom": 0.45, "mean_states_per_eV_per_atom_in_ranges_from_the_fermi_level": {"−1.5 to 0 eV": 0.49, "−0.3 to 0 eV": 0.51, "0 to 0.3 eV": 0.39, "0 to 1.5 eV": 0.4}, "shares_at_the_fermi_level_percent": {"Ba 5d": 43, "Ga 4p": 24, "Ga 4s": 2, "Zn 3d": 1, "the rest": 31}, "states_at_the_fermi_level_per_eV_per_atom_of_its_element": {"Ba 5d": 0.76, "Zn 3d": 0.01, "Ga 4s": 0.034, "Ga 4p": 0.42}}, "structure": {"cell": {"a": 7.253, "b": 4.213, "c": 12.481}, "sites": [["Ba", "2a", 0, 0, 0], ["Ba", "2b", 0.5, 0, 0.0834], ["Zn", "2a", 0, 0, 0.275], ["Zn", "2b", 0.5, 0, 0.7998], ["Zn", "4c", 0.181, 0, 0.7247], ["Ga", "4c", 0.3164, 0, 0.3666]], "relaxed_in": "r²SCAN", "starting_structure": "a calculated one from the Alexandria database"}, "ground_state": {"method": "r²SCAN", "program": "our DFT code", "energy_above_hull_meV_per_atom": 59, "magnetic_order": "none"}, "notes_on_the_results": {"notes": ["Within 1.5 eV of the Fermi level the density of states, per eV and atom and averaged over about 0.1 eV, is highest (0.57) at +1.45 eV. Within 1.5 eV of the Fermi level it is lowest (0.27) at +0.55 eV."]}, "run_times": {"this_property": ["Our DFT code, r²SCAN single point with density of states, 2 runs (8 atoms, 405 k-points, 2,601-point k-mesh for the density of states): 55 to 58 s each on 16 vCPUs (AMD EPYC).", "Of these, the runs added for the analysis of the shells (methods run: r²SCAN) used 15 vCPU-minutes.", "Of these, the runs added for the analysis of the Fermi level (methods run: r²SCAN) used 15 vCPU-minutes.", "A calculation may also rest on runs that weren't added for it."]}}